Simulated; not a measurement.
{"formula": "Nb5VSn2", "space_group": "P-4m2", "property": "Bader charges", "method": {"name": "r²SCAN, with Bader's analysis of the density", "program": "our DFT code", "known_error": "In our tests on over 100 crystals, our DFT code's and VASP's mean charges of an element differed by 0.01 e in the median, and by about 0.3 e at most, in perchlorates, where our DFT code's match a calculation with all the electrons."}, "notes": ["Sites are numbered by element in the order of the structure's list, and are given only where an element's atoms differ by 0.05 e or more.", "A Bader charge is not an oxidation state: in a salt it's usually smaller, and in an alloy it also counts how the atoms share the space.", "Our own script averages the atoms' charges, and gives any maximum of the density on a bond between two like atoms of a non-metal or metalloid to those atoms.", "Electrons between the atoms, as in an electride, count as an atom's unless the density has a maximum there.", "The values leave out spin–orbit coupling.", "The remaining notes are on the crystal's structure and ground state.", "r²SCAN can give a metal moments that are too large, or that the real one lacks, and can choose the wrong order."], "structure": {"cell": {"a": 5.251, "c": 5.297}, "sites": [["Nb", "1a", 0, 0, 0], ["Nb", "4k", 0.2478, 0.5, 0.2421], ["V", "1d", 0, 0, 0.5], ["Sn", "2g", 0, 0.5, 0.7424]], "relaxed_in": "r²SCAN", "starting_structure": "a calculated one from the Open Quantum Materials Database"}, "values": {"mean_charges_e": {"Nb": 0.3, "V": 0.52, "Sn": -1.02}, "charges_of_unlike_sites_e": {"Nb1": 0.25, "Nb2": 0.32}, "mean_basin_volumes_Å3": {"Nb": 17.5, "V": 13.6, "Sn": 22.6}}, "ground_state": {"method": "r²SCAN", "program": "our DFT code", "energy_above_hull_meV_per_atom": 17, "magnetic_order": "antiferromagnetic"}, "run_times": {"this_property": ["Our DFT code, r²SCAN single point with Bader charges (16 atoms, 300 k-points, spin-polarised): 51 s on 16 vCPUs (AMD EPYC)."]}}